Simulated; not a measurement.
{"formula": "CaSnI4", "space_group": "C2/m", "property": "electric field gradients and quadrupole couplings", "method": {"name": "r²SCAN+rVV10", "program": "dft", "known_error": "In our tests on 74 crystals, 83 quadrupole couplings of various elements lay typically 10% from the measured ones, and within 25% four times in five, though small ones can be far off."}, "notes": ["The gradients are for atoms at rest. Vzz is the tensor's principal value of largest size. A coupling is the size of eQVzz/h, for the isotope's tabulated quadrupole moment Q (Stone, IAEA, INDC(NDS)-0833, 2021). A site's number counts its element's sites in the structure's order.", "Spin–orbit coupling is left out, which can move the gradients at and beside Sn and I. In our tests it moved some heavy elements' by next to nothing, and Bi's in Bi₂Se₃ by over half.", "The remaining notes are on the crystal's structure and ground state.", "The gap of a halide in r²SCAN+rVV10 is typically 25 to 35% too narrow, by our tests.", "With spin–orbit coupling a gap in r²SCAN+rVV10 is usually too narrow, so it needn't be nearer the real one than the gap without."], "structure": {"cell": {"a": 15.934, "b": 4.469, "c": 7.817, "beta": 119.06}, "sites": [["Ca", "2a", 0, 0, 0], ["Sn", "2d", 0, 0.5, 0.5], ["I", "4i", 0.1302, 0, 0.8022], ["I", "4i", 0.372, 0, 0.7097]], "relaxed_in": "r²SCAN+rVV10", "starting_structure": "a calculated one, made by putting other elements into a structure from the Materials Project or the Crystallography Open Database and relaxing it with the learned potential PET-OMat"}, "values": {"sites": {"Ca": {"Vzz_1e21_V_per_m2": 0.13, "asymmetry": 0.57, "isotope": "43Ca", "quadrupole_coupling_size_MHz": 0.128, "highest_NQR_line_MHz": 0.027}, "Sn": {"Vzz_1e21_V_per_m2": 0.58, "asymmetry": 0.49}, "I1": {"Vzz_1e21_V_per_m2": -12.1, "asymmetry": 0.18, "Vzz_axis": "towards a neighbouring Ca", "isotope": "127I", "quadrupole_coupling_size_MHz": 202, "highest_NQR_line_MHz": 60.1}, "I2": {"Vzz_1e21_V_per_m2": 12.2, "asymmetry": 0.19, "Vzz_axis": "towards a neighbouring Sn", "isotope": "127I", "quadrupole_coupling_size_MHz": 202, "highest_NQR_line_MHz": 60.3}}}, "ground_state": {"method": "r²SCAN+rVV10", "program": "dft", "energy_above_hull_meV_per_atom": 0, "magnetic_order": "none"}, "notes_on_the_results": {"notes": ["By Löwdin's projections, I1's p orbital along the axis of Vzz holds 1.84 electrons, and the two across it 1.72 each on average; I2's p orbital along the axis of Vzz holds 1.71 electrons, and the two across it 1.83 each on average. These counts move charge from anions to cations, so they compare only between sites with like neighbours, and to about 0.03 electron. In our tests an imbalance of under 0.2 electron followed the gradient poorly."]}, "run_times": {"this_property": ["r²SCAN+rVV10 single point with electric field gradients (6 atoms, 200 k-points): 24 s on 4 vCPUs (Intel Xeon).", "r²SCAN+rVV10 single point (6 atoms, 200 k-points): 40 s on 4 vCPUs (Intel Xeon).", "Together these used 4.3 vCPU-minutes."]}}